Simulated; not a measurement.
{"formula": "Nb3C2S", "space_group": "P6_3/mmc", "property": "electric field gradients and quadrupole couplings", "method": {"name": "r²SCAN", "program": "dft", "known_error": "In our tests on 74 crystals, 83 quadrupole couplings of various elements lay typically 10% from the measured ones, and within 25% four times in five, though small ones can be far off."}, "notes": ["The gradients are for atoms at rest. Vzz is the tensor's principal value of largest size. A coupling is the size of eQVzz/h, for the isotope's tabulated quadrupole moment Q (Stone, IAEA, INDC(NDS)-0833, 2021). A site's number counts its element's sites in the structure's order."], "caution": "Some of these results are doubtful; see the notes after them.", "structure": {"cell": {"a": 3.194, "c": 17.262}, "sites": [["Nb", "2a", 0, 0, 0], ["Nb", "4f", "1/3", "2/3", 0.1459], ["C", "4f", "1/3", "2/3", 0.575], ["S", "2b", 0, 0, 0.25]], "relaxed_in": "r²SCAN", "starting_structure": "a calculated one from the Open Quantum Materials Database"}, "values": {"sites": {"Nb1": {"Vzz_1e21_V_per_m2": -0.14, "asymmetry": 0.0, "Vzz_axis": "along c", "isotope": "93Nb", "quadrupole_coupling_size_MHz": 1.11, "highest_NQR_line_MHz": 0.186}, "Nb2": {"Vzz_1e21_V_per_m2": 1.17, "asymmetry": 0.0, "Vzz_axis": "along c", "isotope": "93Nb", "quadrupole_coupling_size_MHz": 9.04, "highest_NQR_line_MHz": 1.51}, "C": {"Vzz_1e21_V_per_m2": 0.0}, "S": {"Vzz_1e21_V_per_m2": 4.09, "asymmetry": 0.0, "isotope": "33S", "quadrupole_coupling_size_MHz": 6.86, "highest_NQR_line_MHz": 3.43}}}, "ground_state": {"method": "r²SCAN", "program": "dft", "energy_above_hull_meV_per_atom": 69, "magnetic_order": "none"}, "notes_on_the_results": {"notes": ["At Nb1, a coarser mesh of k-points changes the gradient by 13%.", "By Löwdin's projections, Nb1's d orbitals hold 3.91 electrons, and dxy + dx²−y² − (dxz + dyz)/2 − dz² is +0.02, with z along the axis of Vzz; Nb2's d orbitals hold 4.16 electrons, and dxy + dx²−y² − (dxz + dyz)/2 − dz² is +0.07, with z along the axis of Vzz. These counts move charge from anions to cations, so they compare only between sites with like neighbours, and to about 0.03 electron. A positive imbalance makes Vzz more positive, but uneven p orbitals, which aren't counted, often outweigh it.", "At C, Vzz is under 0.005 in size, and is counted as zero.", "At S, a coarser mesh of k-points may change the gradient by up to a quarter, or by 0.04 × 10²¹ V/m² where it is small."]}, "run_times": {"this_property": ["r²SCAN single point with electric field gradients (12 atoms, 1,600 k-points): 9 s on 16 vCPUs (AMD EPYC).", "r²SCAN single point with electric field gradients (12 atoms, 768 k-points): 9 s on 4 vCPUs (AMD EPYC).", "r²SCAN single point (12 atoms, 768 k-points): 14 s on 4 vCPUs (AMD EPYC).", "Together these used 3.9 vCPU-minutes."]}}